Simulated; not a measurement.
{"what": "The passage of one Ir atom through monolayer h-BN with no defect, at 6% biaxial tension.", "series": ["Metals through monolayer h-BN with no defect, at 6% biaxial tension (the metal changes)", "Ir through monolayer h-BN with no defect, under biaxial tension (the strain changes)"], "method": "Plane-wave PAW DFT in our DFT code, with a smooth cutoff about 570 eV, Gaussian smearing of 0.01 eV, a dipole correction and a search for lower electronic states at each minimum and top. Structures, and every value that names no other method, are from r²SCAN+rVV10 on Γ alone, at its own lattice constant. The values of HSE06+rVV10, rev-vdW-DF2, RPBE are single points at those structures, and not their own minima or saddles. HSE06's rVV10 has our DFT code's own fitted damping. RPBE has no dispersion. The periodic cell is neutral, with one guest, and the sheet free-standing, with no substrate, metal film or field. Energies are static, with no zero-point or thermal terms, and with collinear spin and no spin–orbit coupling.", "search": "The learned potential PET-MAD-S 1.6 proposed the structures: it dropped the atom on up to ten spots of each face (or of one, where they're alike) and put it at 16 random places in the sheet, all within 2.3 Å of the cell's middle, and relaxed 6 ways through, of which 3 had their minima relaxed in DFT. The minima and tops given here were then relaxed in r²SCAN+rVV10, with every atom free and the cell fixed, the tops by a climbing elastic band. The atom was also dropped on any of the usual sites that those lacked in r²SCAN+rVV10 itself. The path is the lowest over all those hops, which may be joined through copies by symmetry. Hops that looked far lower than the highest weren't climbed. No path was tried on which the atom stays behind in place of one of the sheet's, so a lower route may exist.", "lab_check": "The barriers are unchecked, as we found no measured one for a metal's passage through a known opening. Against related measurements, mostly on supported sheets or bulk crystals, r²SCAN+rVV10 missed two of our marks. Taking a top under the free atom's energy plus 0.3 eV as passable, it gave 4 of 5 reported outcomes (3 of them inferred with DFT's help), but not the only one that was blocked, Au at bilayer silica. For K on graphene it gave a binding 46% (0.46 eV) stronger, and a height just over 7% lower, than those on graphite, against marks of 25% and 7%. It met our marks on 6 bond lengths in graphene's holes (1.2% off on average; 4 are EXAFS fits of N-doped carbon powders) and on adatoms' sites and magnetism (5 of 6 right, but not Co's site).", "known_errors": "The search can miss a lower path or minimum. A second one, with other random starts and twice the effort, moved 5 of 58 random cases' barriers by over 0.1 eV: one down by 0.4 eV (53%), and four up by 8 to 14%. Another learned potential led DFT to a barrier over 0.1 eV lower in 2 of 27 (by 4 to 5%), and to such a deeper minimum in 1 of 28 (by 7% of its binding). Cells about twice as large moved 10 barriers by 0.05 eV on average (1.5% of their mean, but 45% of the smallest), and their binding energies by up to 7%, though the cases that depend most on the k-mesh weren't among them. In 4 cases VASP, on the same structures, differed by up to 0.02 eV in the barrier (at most 8%) and up to 0.13 eV in the binding energy (29% of that one).", "definitions": "A minimum counts if the guest has pulled none of the sheet's atoms from its place, or else only where no other was found. A landing is the lowest such one that an atom dropped from that side relaxed into, which can lie within the sheet, or at which the proposed paths stopped at over 0.5 Å from the middle on that side, if the way from there has the same top. A barrier is the path's top over that landing, so it leaves out the energy to get away again afterwards. The binding energy is the free atom's and the empty sheet's, less that of the deepest minimum that counts, which needn't lie on the path. A height is over the sheet's middle plane, as that lies about the atom. The solid metal is fcc Ir.", "empty_sheet": {"cell": "B36N36", "unstrained_lattice_constant_A": 2.499, "faces_are_alike": true, "widest_straight_channel_radius_to_the_nuclei_A": 1.53, "buckling_A": 0.0, "cell_moment_muB": {"r²SCAN+rVV10": 0.0, "HSE06+rVV10": 0.0, "rev-vdW-DF2": 0.0, "RPBE": 0.0}, "highest_filled_and_lowest_empty_level_from_the_upper_vacuum_eV": {"r²SCAN+rVV10": [-6.24, -1.36], "HSE06+rVV10": [-6.78, -1.17]}}, "free_atom_moment_muB": {"r²SCAN+rVV10": 3.0, "HSE06+rVV10": 3.0, "rev-vdW-DF2": 3.0, "RPBE": 3.0}, "energies": {"barrier_from_above_eV": {"r²SCAN+rVV10": 2.09, "HSE06+rVV10": 2.16, "rev-vdW-DF2": 2.3, "RPBE": 2.71}, "binding_energy_eV": {"r²SCAN+rVV10": 1.51, "HSE06+rVV10": 1.46, "rev-vdW-DF2": 1.74, "RPBE": 0.96}, "top_over_the_free_atom_eV": {"r²SCAN+rVV10": 0.58, "HSE06+rVV10": 0.7, "rev-vdW-DF2": 0.56, "RPBE": 1.76}, "deepest_minimum_over_the_solid_metal_eV": {"r²SCAN+rVV10": 6.07}, "top_over_the_solid_metal_eV": {"r²SCAN+rVV10": 8.16}}, "agreement": {"barrier_from_above": "The 4 functionals span 0.62 eV (30% of r²SCAN+rVV10's value), and agree on the sign.", "binding_energy": "The 4 functionals span 0.78 eV (52% of r²SCAN+rVV10's value), and agree on the sign.", "top_over_the_free_atom": "The 4 functionals span 1.20 eV (207% of r²SCAN+rVV10's value), and agree on the sign."}, "rates": {"about": "log₁₀ of the passages a second of an atom at the upper landing, by Arrhenius's law with an assumed, and not calculated, attempt frequency of 10¹³ per second. It leaves out getting away on the far side, and the atom's leaving by easier ways.", "at_100_C": {"r²SCAN+rVV10": -15.2, "HSE06+rVV10": -16.2, "rev-vdW-DF2": -18.1, "RPBE": -23.6, "spread_in_decades": 8.4}, "at_400_C": {"r²SCAN+rVV10": -2.6, "HSE06+rVV10": -3.2, "rev-vdW-DF2": -4.2, "RPBE": -7.3, "spread_in_decades": 4.6}}, "landing_from_above": {"height_A": 1.88, "nearest_neighbours_A": {"N": [2.01], "B": [2.27, 2.28]}, "guest_hirshfeld_moment_muB": 0.95, "guest_bader_charge_e": 0.0, "largest_move_of_a_sheet_atom_A": 0.13, "cell_moment_muB": {"r²SCAN+rVV10": 1.0, "HSE06+rVV10": 1.0, "rev-vdW-DF2": 1.0, "RPBE": 1.0}, "highest_filled_and_lowest_empty_level_from_the_upper_vacuum_eV": {"r²SCAN+rVV10": [-5.25, -4.07], "HSE06+rVV10": [-5.72, -3.41]}}, "top_of_the_path": {"height_A": -0.29, "nearest_neighbours_A": {"B": [1.88, 2.0, 2.41], "N": [1.92, 2.04]}, "guest_hirshfeld_moment_muB": 0.67, "guest_bader_charge_e": -0.15, "sheet_bonds_opened": ["B–N from 1.53 to 3.11 Å", "B–N from 1.53 to 2.80 Å"], "largest_move_of_a_sheet_atom_A": 1.31, "cell_moment_muB": {"r²SCAN+rVV10": 1.0, "HSE06+rVV10": 1.0, "rev-vdW-DF2": 1.0, "RPBE": 1.0}, "highest_filled_and_lowest_empty_level_from_the_upper_vacuum_eV": {"r²SCAN+rVV10": [-5.14, -3.79], "HSE06+rVV10": [-5.78, -3.36]}, "energy_of_bending_the_sheet_alone_eV": 8.26}, "path": {"about": "From above to below, in r²SCAN+rVV10. Energies count from the landing from above, and the images' include the smearing's entropy.", "steps": [{"minimum_eV": 0.0, "height_A": 1.88, "nearest_neighbours_A": {"N": [2.01], "B": [2.27, 2.28]}}, {"hop": "climbed", "top_eV": 1.72, "images_height_A": [1.88, 1.82, 1.78, 1.18, 0.92, 0.8], "images_eV": [0.0, 0.16, 0.71, 1.72, 1.3, 1.1], "images_cell_moment_muB": [1.0, 1.0, 1.0, 1.0, 1.0, 1.0]}, {"minimum_eV": 1.1, "height_A": 0.8, "nearest_neighbours_A": {"B": [1.92, 2.01, 2.37], "N": [1.97, 2.02]}}, {"hop": "climbed", "top_eV": 2.09, "images_height_A": [0.8, 0.51, -0.29, -1.0, -1.32, -1.7, -1.84, -1.88], "images_eV": [1.1, 1.29, 2.09, 1.75, 1.61, 0.84, 0.04, 0.0], "images_cell_moment_muB": [1.0, 1.0, 1.0, 1.0, 1.0, 1.0, 1.0, 1.0]}, {"minimum_eV": 0.0, "height_A": -1.88, "nearest_neighbours_A": {"N": [2.01], "B": [2.27, 2.28]}}], "higher_paths_tops_eV": [2.14]}, "structures": {"about": "Cartesian positions in Å, from r²SCAN+rVV10, of the guest and of 24 of the sheet's atoms about its way.", "cell": [[15.896, 0.0, 0.0], [-7.948, 13.767, 0.0], [0.0, 0.0, 14.0]], "empty": ["B 0.00 1.53 0.00", "N 1.32 0.76 0.00", "B -1.32 3.82 0.00", "N 0.00 3.06 0.00", "B 2.65 -3.06 0.00", "B 1.32 -0.76 0.00", "N 2.65 -1.53 0.00", "B 2.65 1.53 0.00", "N 3.97 0.76 0.00", "B 1.32 3.82 0.00", "N 2.65 3.06 0.00", "B 3.97 -0.76 0.00", "N -3.97 0.76 0.00", "B -2.65 -3.06 0.00", "N -1.32 -3.82 0.00", "B -3.97 -0.76 0.00", "N -2.65 -1.53 0.00", "B -2.65 1.53 0.00", "N -1.32 0.76 0.00", "N -2.65 3.06 0.00", "B 0.00 -3.06 0.00", "N 1.32 -3.82 0.00", "B -1.32 -0.76 0.00", "N 0.00 -1.53 0.00"], "landing_from_above": ["Ir -1.31 1.15 1.90", "B 0.04 1.54 0.12", "N 1.36 0.76 0.02", "B -1.33 3.84 -0.01", "N 0.00 3.09 0.01", "B 2.65 -3.06 -0.01", "B 1.34 -0.76 0.00", "N 2.66 -1.53 -0.01", "B 2.66 1.53 0.01", "N 3.98 0.76 0.00", "B 1.33 3.83 0.01", "N 2.65 3.06 0.01", "B 3.98 -0.76 0.00", "N -4.00 0.76 0.03", "B -2.65 -3.07 -0.01", "N -1.32 -3.83 -0.01", "B -3.99 -0.76 0.01", "N -2.65 -1.55 -0.01", "B -2.68 1.54 0.12", "N -1.32 0.73 -0.07", "N -2.66 3.09 -0.01", "B 0.01 -3.07 -0.01", "N 1.33 -3.83 -0.01", "B -1.32 -0.83 -0.02", "N 0.01 -1.55 -0.02"], "top_of_the_path": ["Ir -0.23 0.61 -0.10", "B -0.59 2.19 0.84", "N 1.66 0.45 -0.40", "B -1.46 4.09 0.20", "N -0.13 3.47 0.53", "B 2.73 -3.19 -0.09", "B 1.55 -1.00 -0.25", "N 2.80 -1.71 -0.11", "B 2.74 1.41 -0.14", "N 4.07 0.70 -0.07", "B 1.28 3.92 0.17", "N 2.59 3.01 0.02", "B 4.08 -0.85 -0.08", "N -4.02 0.82 0.10", "B -2.63 -3.15 -0.04", "N -1.31 -3.94 -0.08", "B -3.93 -0.74 0.05", "N -2.60 -1.63 0.00", "B -2.87 1.77 0.40", "N -1.70 1.37 1.10", "N -2.78 3.28 0.13", "B 0.07 -3.26 -0.16", "N 1.39 -3.96 -0.10", "B -1.21 -1.13 -0.05", "N 0.12 -1.81 -0.25"]}, "run_times": ["relaxation with r²SCAN+rVV10 in our DFT code (2 atoms): 4 s on 8 vCPUs (AMD EPYC).", "starting structures, relaxed by the learned potential PET-MAD-S 1.6 (72 atoms): 60 s on 4 vCPUs (AMD EPYC).", "r²SCAN+rVV10 relaxations in our DFT code, with searches for lower electronic states, 9 runs (72 to 73 atoms): 34 to 455 s each on 16 vCPUs (AMD EPYC, Intel Xeon).", "a search for resting places and paths, by the learned potential PET-MAD-S 1.6 (73 atoms): 612 s on 8 vCPUs (AMD EPYC).", "r²SCAN+rVV10 climbing elastic band in our DFT code, with a search for lower electronic states at its top, 4 runs (73 atoms): 527 to 1,840 s each on 16 vCPUs (AMD EPYC, Intel Xeon).", "single points in our DFT code, with searches for lower electronic states, by r²SCAN+rVV10, rev-vdW-DF2, RPBE, 4 runs (1 to 73 atoms): 71 to 203 s each on 16 vCPUs (AMD EPYC).", "HSE06+rVV10 single point in our DFT code, started from r²SCAN+rVV10's, with searches for lower electronic states, 4 runs (1 to 73 atoms): 18 to 35 s each on one H200.", "single points in our DFT code, with searches for lower electronic states, by r²SCAN+rVV10 (72 atoms): 35 s on 16 vCPUs (AMD EPYC).", "r²SCAN+rVV10 relaxation of the solid metal in our DFT code (1 atoms): 9 s on 8 vCPUs (AMD EPYC)."]}